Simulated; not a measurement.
{"kind": "the pinning of a ferroelectric domain wall by a point defect", "material": "HfO₂", "phase": "the polar orthorhombic phase (Pca2₁), with its long axis a, its polar and spacer layers of oxygen stacked along b, and its polar axis c. Its non-polar parent is taken as the cubic fluorite", "condition": "on its own relaxed lattice", "wall": "180° wall on (010), with the tetragonal pattern reversed and the polar layers in register, which is locally Pbca", "domains": "B is A under the operation (a,b,−c) about a cation's site of the cubic fluorite. The tetragonal pattern is the oxygen columns' alternating shift along a.", "route": "As the wall moves, the threefold oxygens pass through the cations' plane, into the next tetrahedron along c. A layer that is half switched shears towards the monoclinic phase, and isn't counted as a form of this wall.", "defect": "Y in place of Hf paired with a vacancy of O, with a charge of +1", "site": "at (0, 0, 0) and (0.25, −0.25, 0.25) of the non-polar parent's cell. The oxygen's site has 3 cation neighbours in A and 3 in B", "method": "Plane-wave PAW DFT at 0 K, with no applied field and no zero-point energy, in our DFT code, whose builds are named with the runs below. The main method is r²SCAN+rVV10, on whose forces the structures were relaxed. The periodic cell has 168 sites and two walls, and is 35 Å long. Its vectors are held at the clean cell's, midway through a step. The defect repeats every 7.3 Å along the wall, one to 53 Å², and every energy is for that area. A uniform background balances its charge, with no correction. Its images make a charged sheet, whose field can attract a wall that is more polarisable than a domain. One wall was put at 4 places, 5.0 Å apart. At each, the defect began on its own site, wherever the switching had carried that, and its diffusion wasn't searched. Deep in a domain the defect lies 11.9 Å or more from either wall. Each time DFT relaxed it, the learned potential PET-MAD then relaxed 11 shaken copies, and DFT tried the lowest other forms that it found, and those from the wall's other places, if any. PET-MAD also relaxed up to 25 starts each time with one nearby oxygen moved by about 1 Å. DFT tried up to three low forms from those, and any like forms from the other places, short of a hop, which lowered none of the structures. Switching carries one part of the defect along, and a wall that leaves it behind wasn't calculated. A wall's stated distance leaves out any slide or lean of under a fifth of a step. At its lowest place, the host's moves and any empty site count from a clean cell whose wall lies only about there, which can shift them by 0.1 Å or more. A climbing elastic band joins each place to the next. It began on the clean wall's path, and on another too where PET-MAD found a lower one from other orders of the moving rows. The values in r²SCAN, PBEsol, LDA and HSE06 are single points on the main method's structures, stretched to each one's own lattice, which tend to agree better than separate relaxations would. Our DFT code's energies are on a shifted 2×2×1 k-mesh, at a cutoff of 540 eV (510 in HSE06). Its search for lower electronic states was on for each of those points, which were closed shells, without spin.", "numerical_checks": "For 55 cases in AlN, GaN and ZnO, a cell of 1.5 or 2 times the area, with longer columns, changed 54 bindings by 0.012 eV on average (7% of their mean size, and 0.15 eV at most, though some under 0.04 eV rose by half or more), and one by 0.22 eV, or 46% (GaN's N vacancy with a charge of +3, which took another form in the wider cell). But the barrier through the defect, less the clean wall's, fell in 46 of the 47 that have one, on average by about 100% of its mean size, and in nine enough to change its sign. For three defects in PbTiO₃, at 2.25 times the area, those two changes were 27% and 87%. For six at HfO₂'s Pbca wall, at twice the area, they were 7% and 104%, and for a charged vacancy the second changed sign. At another of HfO₂'s (010) walls three bindings fell by 8 to 38%, most for a charged vacancy that had held the wall partway through a step. So barriers, and such bindings, hold only for the cell that is named. Other walls of fluorites, and the niobates, hadn't been compared so. In 16 cases VASP's bindings on the same structures differed by 4% on average. Three times as many shaken copies changed none of 15 defects in AlN, HfO₂ and PbTiO₃ by over 1 meV, but shakes can miss a lower form altogether. Only fluorites can have had such starts, and the method says if they did. ", "series": ["The 180° wall on (010), with the tetragonal pattern reversed and the polar layers in register, which is locally Pbca, moving so that the threefold oxygens pass through the cations' plane, into the next tetrahedron along c, in HfO₂, on its own relaxed lattice, with a defect at (0, 0, 0) and (0.25, −0.25, 0.25) of the non-polar parent's cell, in a supercell of 168 sites, changing the defect", "The 180° wall on (010), with the tetragonal pattern reversed and the polar layers in register, which is locally Pbca, moving so that the threefold oxygens pass through the cations' plane, into the next tetrahedron along c, with Y in place of a cation paired with a vacancy of O, with a charge of +1, at (0, 0, 0) and (0.25, −0.25, 0.25) of the non-polar parent's cell, in a supercell of 168 sites, changing the crystal"], "lab_check": "No measured wall energy, barrier or binding energy was found for HfO₂ or ZrO₂, so these values are unchecked. Of the first twelve 180° walls calculated in Hf₀.₅Zr₀.₅O₂, the main method's lowest is the one that is locally Pbca, which is the one that has been imaged (PMC8814215). That is a weak test, since earlier calculations agree. A preprint's line scans find more La at two of HfO₂'s walls than in the domains (arXiv:2603.15041), and our mark, set beforehand, was that La paired with a vacancy binds by over 0.05 eV at more than half of the walls. It does so at four of the six that were calculated, one of them by only 0.07 eV, and the other two give no binding, since the vacancy hops. That too is weak, as it tests only a sign, and our rule for telling a hop was settled after those runs.", "frame": "The wall lies in the xy plane, with the domain A above it and B below, and a step moves it upwards, so that B grows. From the non-polar parent, A's cations are shifted against its anions towards +x, and B's towards −x, and at a 90° wall both towards +z as well. A row is a line of atoms along x.", "meanings": "The binding energy is how far the lowest of the wall's places lies below the defect deep in the domain that it prefers. It's about zero or negative for a defect that repels the wall. It's counted from the named site, and another may be far lower even in a domain. The highest climb is the largest rise from any place to a later one as the wall passes, where steps beyond those calculated are taken to have the clean barrier.", "binding_energy_eV": {"r²SCAN+rVV10": 0.026, "r²SCAN": 0.029, "PBEsol": 0.029, "LDA": 0.026, "HSE06": 0.023}, "energy_deep_in_B_less_that_deep_in_A_eV": {"r²SCAN+rVV10": 0.0, "r²SCAN": 0.0, "PBEsol": 0.0, "LDA": 0.0, "HSE06": 0.0}, "clean_wall's_barrier_eV": {"r²SCAN+rVV10": 0.826, "r²SCAN": 0.856, "PBEsol": 0.806, "LDA": 0.84, "HSE06": 0.93}, "barrier_of_the_step_through_the_defect_upwards_and_downwards_eV": {"r²SCAN+rVV10": [1.021, 0.922], "r²SCAN": [1.073, 0.982], "PBEsol": [0.988, 0.893], "LDA": [0.984, 0.883], "HSE06": [1.149, 1.071]}, "highest_climb_to_pass_the_defect_upwards_and_downwards_eV": {"r²SCAN+rVV10": [1.021, 0.994], "r²SCAN": [1.073, 1.043], "PBEsol": [0.988, 0.959], "LDA": [0.984, 0.957], "HSE06": [1.149, 1.126]}, "agreement": "The methods agree on the sign of the defect's binding energy to the wall, and span 21% of the largest value. The methods agree on the sign of the barrier of the step through the defect, as the mean of its two directions, less the clean wall's, and span 48% of the largest value. The methods agree on the sign of the highest climb to pass the defect, in the harder direction, less the clean wall's barrier, and span 34% of the largest value.", "as_the_wall_passes": {"states": ["defect deep in A", "wall 8.1 Å below the pair's middle", "top of band 1", "wall 3.1 Å below the pair's middle", "top of band 2", "wall 1.9 Å above the pair's middle", "top of band 3", "wall 6.9 Å above the pair's middle", "defect deep in B"], "energies_eV": {"r²SCAN+rVV10": [0.0, -0.007, 0.848, -0.026, 0.994, 0.073, 0.954, 0.02, 0.0], "r²SCAN": [0.0, -0.008, 0.878, -0.029, 1.044, 0.062, 0.983, 0.022, 0.0], "PBEsol": [0.0, -0.007, 0.82, -0.029, 0.959, 0.066, 0.915, 0.019, 0.0], "LDA": [0.0, -0.006, 0.85, -0.026, 0.957, 0.074, 0.941, 0.018, 0.0], "HSE06": [0.0, -0.008, 0.95, -0.023, 1.126, 0.055, 1.049, 0.024, 0.0]}}, "in_r²SCAN+rVV10": {"clean_wall_energy_mJ_per_m2": -39, "single_domain": {"lattice_Å": {"a": 5.231, "b": 5.018, "c": 5.043}, "change_of_polarisation_as_the_wall_passes_by_Berry_phases_µC_per_cm2": 136.1}, "deep_in_A": {"Y in place of Hf": {"distances_to_the_nearest_counter_ions_Å": [2.11, 2.13, 2.22, 2.24, 2.28, 2.32, 3.02, 3.41], "Bader_charge": 2.22}, "a vacancy of O": {"distances_of_the_nearest_counter_ions_from_the_empty_site_Å": [2.28, 2.31, 2.35, 3.24]}, "from_the_first_part_to_the_second_Å": [0.74, 1.91, -1.01], "furthest_move_of_a_host_atom": "Hf, by 0.28 Å"}, "deep_in_B": {"Y in place of Hf": {"distances_to_the_nearest_counter_ions_Å": [2.11, 2.13, 2.22, 2.24, 2.28, 2.32, 3.02, 3.41], "Bader_charge": 2.22}, "a vacancy of O": {"distances_of_the_nearest_counter_ions_from_the_empty_site_Å": [2.28, 2.32, 2.35, 3.24]}, "from_the_first_part_to_the_second_Å": [-0.74, 1.91, -1.01], "furthest_move_of_a_host_atom": "Hf, by 0.29 Å"}, "at_the_lowest_of_the_wall's_places": {"Y in place of Hf": {"distances_to_the_nearest_counter_ions_Å": [2.12, 2.13, 2.23, 2.26, 2.28, 2.31, 3.08, 3.37], "Bader_charge": 2.22}, "a vacancy of O": {"distances_of_the_nearest_counter_ions_from_the_empty_site_Å": [2.28, 2.32, 2.37, 3.31]}, "from_the_first_part_to_the_second_Å": [0.69, 1.93, -0.98], "furthest_move_of_a_host_atom": "Hf, by 0.29 Å"}}, "from_the_last_filled_level_to_the_first_empty_one_on_the_k-mesh_deep_in_A_deep_in_B_and_at_the_lowest_place_eV": {"about": "The charged sheet bends the bands across this cell, which can narrow these by 1 eV or more, and in a squat cell its images can widen them. So they're neither the crystal's gap nor a lone defect's level.", "r²SCAN+rVV10": [3.48, 3.49, 3.4], "HSE06": [4.55, 4.56, 4.48], "with_the_walls_and_no_defect": {"r²SCAN+rVV10": 5.1, "HSE06": 6.25}}, "structure_in_r²SCAN+rVV10": {"about": "The atoms within 3.9 Å of the first-named part of the defect at the lowest of the wall's places, in Å from it.", "atoms": ["Y 0.000 0.000 0.000", "O -1.243 -1.330 1.077", "O 0.754 -0.659 -1.882", "O 1.356 1.278 1.218", "O -1.845 0.739 -1.071", "O 1.334 -1.524 1.038", "O -1.248 1.383 1.371", "O -1.752 -1.910 -1.670", "O 3.146 0.701 -0.988", "O 0.735 -0.703 3.292", "Hf -2.487 -0.196 2.387", "Hf -2.494 2.399 -0.008", "Hf 2.561 -0.214 2.337", "Hf 0.077 -2.516 2.402", "O 0.653 -3.326 -0.995", "Hf 0.045 2.741 2.313", "Hf -2.309 -2.778 0.112", "Hf 0.058 -2.443 -2.742", "Hf 2.734 2.454 0.112", "Hf -2.473 -0.204 -2.730", "Hf 2.560 -0.174 -2.725", "Hf 2.549 -2.833 -0.008"]}, "run_times": ["r²SCAN+rVV10 relaxation of the unit cell in our DFT code, with starts or steps proposed by the learned potential PET-MAD, and its Berry phases (12 atoms): 73 s on 8 vCPUs (AMD EPYC).", "r²SCAN+rVV10 relaxations and elastic bands of a clean wall in our DFT code, with starts or steps proposed by the learned potential PET-MAD (84 atoms): 2,595 s on 8 vCPUs (AMD EPYC).", "r²SCAN+rVV10 single points in our DFT code, with a search for lower electronic states, 3 runs (84 to 168 atoms): 558 to 1,986 s each on 8 vCPUs (AMD EPYC).", "r²SCAN+rVV10 relaxations and elastic bands of the clean wall in the defect's cell, in our DFT code, with starts or steps proposed by the learned potential PET-MAD (168 atoms): 2,444 s on 16 vCPUs (AMD EPYC).", "r²SCAN+rVV10 relaxations of the defect with the wall at one place, in our DFT code, with starts or steps proposed by the learned potential PET-MAD, 6 runs (167 atoms): 315 to 492 s each on 8 vCPUs (AMD EPYC).", "r²SCAN+rVV10 relaxations in our DFT code, where the defect's forms at the wall's places differed, from each other's: 6 s on 8 vCPUs (AMD EPYC).", "a search by the learned potential PET-MAD for forms of the defect with one anion moved far, and r²SCAN+rVV10 relaxations in our DFT code of any low ones, 6 runs: 182 to 458 s each on 16 vCPUs (AMD EPYC, Intel Xeon).", "r²SCAN+rVV10 elastic bands of one step of the wall, in our DFT code, with starts or steps proposed by the learned potential PET-MAD, 3 runs (167 atoms): 1,699 to 2,024 s each on 8 vCPUs (AMD EPYC).", "r²SCAN relaxation of the unit cell in our DFT code, with starts or steps proposed by the learned potential PET-MAD, and its Berry phases (12 atoms): 61 s on 8 vCPUs (AMD EPYC).", "r²SCAN single points in our DFT code, with a search for lower electronic states (168 atoms): 1,211 s on 8 vCPUs (AMD EPYC).", "PBEsol relaxation of the unit cell in our DFT code, with starts or steps proposed by the learned potential PET-MAD, and its Berry phases (12 atoms): 63 s on 8 vCPUs (AMD EPYC).", "PBEsol single points in our DFT code, with a search for lower electronic states, 2 runs (167 to 168 atoms): 417 to 523 s each on 8 vCPUs (AMD EPYC).", "LDA relaxation of the unit cell in our DFT code, with starts or steps proposed by the learned potential PET-MAD, and its Berry phases (12 atoms): 55 s on 8 vCPUs (AMD EPYC).", "LDA single points in our DFT code, with a search for lower electronic states, 2 runs (167 to 168 atoms): 275 to 559 s each on 8 vCPUs (AMD EPYC).", "HSE06 relaxation of the unit cell in our DFT code, with starts or steps proposed by the learned potential PET-MAD (12 atoms): 63 s on 8 vCPUs (AMD EPYC).", "HSE06 single points in our DFT code, with a search for lower electronic states, 2 runs (167 to 168 atoms): 107 to 191 s each on one H200.", "r²SCAN single points in our DFT code, with a search for lower electronic states (167 atoms): 1,114 s on 16 vCPUs (AMD EPYC)."]}